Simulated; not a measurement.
{"series": "Wet etching of Si(CH₃)₂(OH)–CH₃, with 3 further water molecules", "what_changes": "the etchant", "about": "These values are gathered from the members' own records, and the series may have further members that aren't given here. A pair of members is compared in the methods that have both. The methods disagree on it if two put it in opposite orders, each by more than any stated margin, and it's otherwise too close to tell if one is within that margin. Signs are counted likewise. A percentage is null where the mean size is within the margin. Agreement between methods doesn't show that they're right.", "quantities": [{"quantity": "the free-energy barrier at 25 °C, in kJ/mol, as the largest rise from the separate reactants, their complex or an intermediate", "methods_and_checks": ["Each cluster is a free molecule, whose name gives the bond that breaks after a dash, or as atoms 1 and 2 of its SMILES, and one step's rate isn't a film's etch rate. The functionals' values are def2-TZVPD single points by PySCF 2.15.1, in SMD water unless another continuum is named, on B3LYP-D4's structures, which a learned potential proposed, and with B3LYP-D4's vibrations. Any CCSD(T) is Psi4 1.11's DLPNO, with MP2's correction to the basis limit and ωB97M-V's solvation. The separate reactants are the cluster alone, and the etchant with its waters, each at 1 mol/L but for water, which is pure. Every method's barrier is along the path whose top is the lowest found by ωB97M-V, though it may start from a minimum beside that path, and every method's highest free energy is on that same path, which needn't be the lowest by the other methods. These calculations missed their check against measurements. ωB97M-V's barriers are 13 kJ/mol (17%) off on average for molecules in water, and order 49 of 53 clearly different pairs rightly, but its differences are about as far off as the measured ones are large. Against films' etch rates it's 27 kJ/mol (30%) off for Si, Ge and their compounds, and 44 (54%) too low for metals' oxides. It orders only 24 of 35 clear pairs of films rightly, and wrongly makes nitride faster than silica in dilute HF, and Ge slower than Si in H₂O₂.", {"for": ["OH⁻", "H₃O⁺ (hydrolysis)"], "about": "Water's own path also runs in such a bath, so a barrier above water's doesn't mean that this etchant slows the step."}, {"for": ["H₃O⁺ (hydrolysis)"], "about": "H₃O⁺ has to stay beside the bond, and one of its own few waters attacks, so its barrier is probably higher than in a bath. "}], "members": [{"member": "water", "note": "Dissociative.", "ωB97M-V": 205.7, "PBE0-D3(BJ)": 191.1, "r²SCAN-D4": 178.4, "LC-ωPBE-D3(BJ)": 203.8, "CCSD(T)": 217.9, "ωB97M-V in C-PCM": 213.1}, {"member": "OH⁻", "note": "Direct. Its record lists a doubt.", "ωB97M-V": 145.1, "PBE0-D3(BJ)": 155.4, "r²SCAN-D4": 147.8, "LC-ωPBE-D3(BJ)": 161.8, "CCSD(T)": 145.5, "ωB97M-V in C-PCM": 147.9}, {"member": "H₃O⁺ (hydrolysis)", "note": "Dissociative.", "ωB97M-V": 159.4, "PBE0-D3(BJ)": 151.2, "r²SCAN-D4": 144.7, "LC-ωPBE-D3(BJ)": 160.1, "CCSD(T)": 169.7, "ωB97M-V in C-PCM": 159.0}, {"member": "HF", "note": "Dissociative.", "ωB97M-V": 158.0, "PBE0-D3(BJ)": 152.9, "r²SCAN-D4": 143.1, "LC-ωPBE-D3(BJ)": 157.1, "CCSD(T)": 169.1, "ωB97M-V in C-PCM": 167.3}, {"member": "F⁻", "note": "Direct.", "ωB97M-V": 171.4, "PBE0-D3(BJ)": 172.8, "r²SCAN-D4": 162.7, "LC-ωPBE-D3(BJ)": 186.8, "CCSD(T)": 173.9, "ωB97M-V in C-PCM": 167.1}, {"member": "HF₂⁻", "note": "Direct. Its record lists a doubt.", "ωB97M-V": 169.2, "PBE0-D3(BJ)": 176.5, "r²SCAN-D4": 159.1, "LC-ωPBE-D3(BJ)": 182.3, "CCSD(T)": 179.1, "ωB97M-V in C-PCM": 172.9}], "agreement": {"margin": 4.0, "all methods": {"on_each_member's_sign": {"agree": 6, "disagree": 0}, "on_each_pair's_order": {"agree": 10, "disagree": 3, "too_close_to_tell": 2}}, "PBE0-D3(BJ) against ωB97M-V": {"on_each_member's_sign": {"agree": 6, "disagree": 0}, "on_each_pair's_order": {"agree": 11, "disagree": 1, "too_close_to_tell": 3}, "mean_difference": -1.48, "mean_absolute_difference_as_percent_of_the_mean_size": 4.6, "mean_absolute_difference_in_changes_between_members_as_percent_of_their_mean_size": 50.3}, "r²SCAN-D4 against ωB97M-V": {"on_each_member's_sign": {"agree": 6, "disagree": 0}, "on_each_pair's_order": {"agree": 11, "disagree": 1, "too_close_to_tell": 3}, "mean_difference": -12.2, "mean_absolute_difference_as_percent_of_the_mean_size": 7.8, "mean_absolute_difference_in_changes_between_members_as_percent_of_their_mean_size": 49.1}, "LC-ωPBE-D3(BJ) against ωB97M-V": {"on_each_member's_sign": {"agree": 6, "disagree": 0}, "on_each_pair's_order": {"agree": 11, "disagree": 1, "too_close_to_tell": 3}, "mean_difference": 7.18, "mean_absolute_difference_as_percent_of_the_mean_size": 4.8, "mean_absolute_difference_in_changes_between_members_as_percent_of_their_mean_size": 43.7}, "CCSD(T) against ωB97M-V": {"on_each_member's_sign": {"agree": 6, "disagree": 0}, "on_each_pair's_order": {"agree": 13, "disagree": 0, "too_close_to_tell": 2}, "mean_difference": 7.73, "mean_absolute_difference_as_percent_of_the_mean_size": 4.6, "mean_absolute_difference_in_changes_between_members_as_percent_of_their_mean_size": 24.1}, "ωB97M-V in C-PCM against ωB97M-V": {"on_each_member's_sign": {"agree": 6, "disagree": 0}, "on_each_pair's_order": {"agree": 12, "disagree": 0, "too_close_to_tell": 3}, "mean_difference": 3.08, "mean_absolute_difference_as_percent_of_the_mean_size": 2.8, "mean_absolute_difference_in_changes_between_members_as_percent_of_their_mean_size": 26.1}}}, {"quantity": "the path's highest free energy above the separate reactants at 25 °C, in kJ/mol", "methods_and_checks": ["Each cluster is a free molecule, whose name gives the bond that breaks after a dash, or as atoms 1 and 2 of its SMILES, and one step's rate isn't a film's etch rate. The functionals' values are def2-TZVPD single points by PySCF 2.15.1, in SMD water unless another continuum is named, on B3LYP-D4's structures, which a learned potential proposed, and with B3LYP-D4's vibrations. Any CCSD(T) is Psi4 1.11's DLPNO, with MP2's correction to the basis limit and ωB97M-V's solvation. The separate reactants are the cluster alone, and the etchant with its waters, each at 1 mol/L but for water, which is pure. Every method's barrier is along the path whose top is the lowest found by ωB97M-V, though it may start from a minimum beside that path, and every method's highest free energy is on that same path, which needn't be the lowest by the other methods. These calculations missed their check against measurements. ωB97M-V's barriers are 13 kJ/mol (17%) off on average for molecules in water, and order 49 of 53 clearly different pairs rightly, but its differences are about as far off as the measured ones are large. Against films' etch rates it's 27 kJ/mol (30%) off for Si, Ge and their compounds, and 44 (54%) too low for metals' oxides. It orders only 24 of 35 clear pairs of films rightly, and wrongly makes nitride faster than silica in dilute HF, and Ge slower than Si in H₂O₂.", {"for": ["OH⁻", "H₃O⁺ (hydrolysis)"], "about": "Water's own path also runs in such a bath, so a barrier above water's doesn't mean that this etchant slows the step."}, {"for": ["H₃O⁺ (hydrolysis)"], "about": "H₃O⁺ has to stay beside the bond, and one of its own few waters attacks, so its barrier is probably higher than in a bath. "}], "members": [{"member": "water", "ωB97M-V": 205.7, "PBE0-D3(BJ)": 191.1, "r²SCAN-D4": 178.4, "LC-ωPBE-D3(BJ)": 203.8, "CCSD(T)": 217.9, "ωB97M-V in C-PCM": 213.1}, {"member": "OH⁻", "ωB97M-V": 145.1, "PBE0-D3(BJ)": 155.4, "r²SCAN-D4": 147.8, "LC-ωPBE-D3(BJ)": 161.8, "CCSD(T)": 145.5, "ωB97M-V in C-PCM": 147.9}, {"member": "H₃O⁺ (hydrolysis)", "ωB97M-V": 159.4, "PBE0-D3(BJ)": 151.2, "r²SCAN-D4": 144.7, "LC-ωPBE-D3(BJ)": 160.1, "CCSD(T)": 169.7, "ωB97M-V in C-PCM": 159.0}, {"member": "HF", "ωB97M-V": 158.0, "PBE0-D3(BJ)": 152.9, "r²SCAN-D4": 143.1, "LC-ωPBE-D3(BJ)": 157.1, "CCSD(T)": 169.1, "ωB97M-V in C-PCM": 167.3}, {"member": "F⁻", "ωB97M-V": 171.4, "PBE0-D3(BJ)": 172.8, "r²SCAN-D4": 162.7, "LC-ωPBE-D3(BJ)": 186.8, "CCSD(T)": 173.9, "ωB97M-V in C-PCM": 167.1}, {"member": "HF₂⁻", "ωB97M-V": 169.2, "PBE0-D3(BJ)": 176.5, "r²SCAN-D4": 159.1, "LC-ωPBE-D3(BJ)": 182.3, "CCSD(T)": 179.1, "ωB97M-V in C-PCM": 172.9}], "agreement": {"margin": 4.0, "all methods": {"on_each_member's_sign": {"agree": 6, "disagree": 0}, "on_each_pair's_order": {"agree": 10, "disagree": 3, "too_close_to_tell": 2}}, "PBE0-D3(BJ) against ωB97M-V": {"on_each_member's_sign": {"agree": 6, "disagree": 0}, "on_each_pair's_order": {"agree": 11, "disagree": 1, "too_close_to_tell": 3}, "mean_difference": -1.48, "mean_absolute_difference_as_percent_of_the_mean_size": 4.6, "mean_absolute_difference_in_changes_between_members_as_percent_of_their_mean_size": 50.3}, "r²SCAN-D4 against ωB97M-V": {"on_each_member's_sign": {"agree": 6, "disagree": 0}, "on_each_pair's_order": {"agree": 11, "disagree": 1, "too_close_to_tell": 3}, "mean_difference": -12.2, "mean_absolute_difference_as_percent_of_the_mean_size": 7.8, "mean_absolute_difference_in_changes_between_members_as_percent_of_their_mean_size": 49.1}, "LC-ωPBE-D3(BJ) against ωB97M-V": {"on_each_member's_sign": {"agree": 6, "disagree": 0}, "on_each_pair's_order": {"agree": 11, "disagree": 1, "too_close_to_tell": 3}, "mean_difference": 7.18, "mean_absolute_difference_as_percent_of_the_mean_size": 4.8, "mean_absolute_difference_in_changes_between_members_as_percent_of_their_mean_size": 43.7}, "CCSD(T) against ωB97M-V": {"on_each_member's_sign": {"agree": 6, "disagree": 0}, "on_each_pair's_order": {"agree": 13, "disagree": 0, "too_close_to_tell": 2}, "mean_difference": 7.73, "mean_absolute_difference_as_percent_of_the_mean_size": 4.6, "mean_absolute_difference_in_changes_between_members_as_percent_of_their_mean_size": 24.1}, "ωB97M-V in C-PCM against ωB97M-V": {"on_each_member's_sign": {"agree": 6, "disagree": 0}, "on_each_pair's_order": {"agree": 12, "disagree": 0, "too_close_to_tell": 3}, "mean_difference": 3.08, "mean_absolute_difference_as_percent_of_the_mean_size": 2.8, "mean_absolute_difference_in_changes_between_members_as_percent_of_their_mean_size": 26.1}}}, {"quantity": "the free energy of the whole reaction with the neutral reagent, between separate molecules with no explicit water at 25 °C, in kJ/mol", "methods_and_checks": ["Each cluster is a free molecule, whose name gives the bond that breaks after a dash, or as atoms 1 and 2 of its SMILES, and one step's rate isn't a film's etch rate. The functionals' values are def2-TZVPD single points by PySCF 2.15.1, in SMD water unless another continuum is named, on B3LYP-D4's structures, which a learned potential proposed, and with B3LYP-D4's vibrations. Any CCSD(T) is Psi4 1.11's DLPNO, with MP2's correction to the basis limit and ωB97M-V's solvation. The separate reactants are the cluster alone, and the etchant with its waters, each at 1 mol/L but for water, which is pure.", "Against eight measured equilibria, ωB97M-V's net reactions are 28 kJ/mol (109%) too favourable for the four in which HF replaces a borate's OH, and 6 (47%) off on average for the rest.", {"for": ["HF"], "about": "Against the NBS tables (Wagman et al., J. Phys. Chem. Ref. Data 11, Suppl. 2, 1982), ωB97M-V in SMD hydrates a lone HF 14 kJ/mol (43%) too weakly, and a water 4 kJ/mol (16%) too strongly, which by itself makes the side with HF too high."}], "members": [{"member": "water", "ωB97M-V": -106.1, "PBE0-D3(BJ)": -99.4, "r²SCAN-D4": -109.3, "LC-ωPBE-D3(BJ)": -101.0, "CCSD(T)": -105.1, "ωB97M-V in C-PCM": -112.9}, {"member": "HF", "ωB97M-V": -148.8, "PBE0-D3(BJ)": -140.6, "r²SCAN-D4": -154.1, "LC-ωPBE-D3(BJ)": -142.8, "CCSD(T)": -147.3, "ωB97M-V in C-PCM": -153.1}], "agreement": {"margin": 4.0, "all methods": {"on_each_member's_sign": {"agree": 2, "disagree": 0}, "on_each_pair's_order": {"agree": 1, "disagree": 0}}, "PBE0-D3(BJ) against ωB97M-V": {"on_each_member's_sign": {"agree": 2, "disagree": 0}, "on_each_pair's_order": {"agree": 1, "disagree": 0}, "mean_difference": 7.45, "mean_absolute_difference_as_percent_of_the_mean_size": 5.8, "mean_absolute_difference_in_changes_between_members_as_percent_of_their_mean_size": 3.5}, "r²SCAN-D4 against ωB97M-V": {"on_each_member's_sign": {"agree": 2, "disagree": 0}, "on_each_pair's_order": {"agree": 1, "disagree": 0}, "mean_difference": -4.25, "mean_absolute_difference_as_percent_of_the_mean_size": 3.3, "mean_absolute_difference_in_changes_between_members_as_percent_of_their_mean_size": 4.9}, "LC-ωPBE-D3(BJ) against ωB97M-V": {"on_each_member's_sign": {"agree": 2, "disagree": 0}, "on_each_pair's_order": {"agree": 1, "disagree": 0}, "mean_difference": 5.55, "mean_absolute_difference_as_percent_of_the_mean_size": 4.4, "mean_absolute_difference_in_changes_between_members_as_percent_of_their_mean_size": 2.1}, "CCSD(T) against ωB97M-V": {"on_each_member's_sign": {"agree": 2, "disagree": 0}, "on_each_pair's_order": {"agree": 1, "disagree": 0}, "mean_difference": 1.25, "mean_absolute_difference_as_percent_of_the_mean_size": 1.0, "mean_absolute_difference_in_changes_between_members_as_percent_of_their_mean_size": 1.2}, "ωB97M-V in C-PCM against ωB97M-V": {"on_each_member's_sign": {"agree": 2, "disagree": 0}, "on_each_pair's_order": {"agree": 1, "disagree": 0}, "mean_difference": -5.55, "mean_absolute_difference_as_percent_of_the_mean_size": 4.4, "mean_absolute_difference_in_changes_between_members_as_percent_of_their_mean_size": 5.9}}}]}